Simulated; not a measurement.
{"formula": "Ge3As2Te6", "space_group": "R-3m", "property": "band gap under pressure", "method": {"name": "r²SCAN+rVV10, from cells of slightly less and more volume with the shape and atoms relaxed, at 0 K", "program": "dft", "known_error": "In our tests of r²SCAN on nine mostly stiff crystals without moments, the gap's dE/d ln V was on average 1.0 eV from the measured one and its dE/dP 7 meV per GPa, though a soft crystal's error per GPa can be many times that."}, "notes": ["Its molecules, chains or layers are only weakly bound to one another, so the modulus, and any slope per GPa, is rough.", "The remaining notes are on the crystal's structure and ground state.", "The ground state's two gaps alone don't show whether spin–orbit coupling has inverted the bands.", "With spin–orbit coupling a gap in r²SCAN+rVV10 is usually too narrow, unless the bands are inverted, so it needn't be nearer the real one than the gap without."], "caution": "Some of these results are doubtful; see the notes after them.", "structure": {"cell": {"a": 4.131, "c": 60.533}, "sites": [["Ge", "3a", 0, 0, 0], ["Ge", "6c", 0, 0, 0.2755], ["As", "6c", 0, 0, 0.4498], ["Te", "6c", 0, 0, 0.0859], ["Te", "6c", 0, 0, 0.1916], ["Te", "6c", 0, 0, 0.362]], "relaxed_in": "r²SCAN+rVV10", "starting_structure": "a calculated one from the Materials Project"}, "values": {"gap_slope_with_pressure_meV_per_GPa": -69.3, "gap_slope_with_log_volume_eV": 2.68, "least_direct_gap_slope_with_log_volume_eV": 5.54, "hydrostatic_bulk_modulus_GPa": 38.7}, "ground_state": {"method": "r²SCAN+rVV10", "program": "dft", "energy_above_hull_meV_per_atom": 33, "band_gap_eV": 0.22, "band_gap_with_spin_orbit_eV": 0.09, "magnetic_order": "none"}, "notes_on_the_results": {"notes": ["With 1% less and more volume (steps of 0.01 in ln V), and the shape and atoms relaxed, the pressure changes by +0.41 and −0.36 GPa, which is a bulk modulus of 38.7 GPa. Each 1% of volume changes a by 0.18% and c by 0.64%.", "The r²SCAN+rVV10 gap changes by −28 meV when squeezed and by +25 meV when stretched, so dE/d ln V is 2.68 eV and dE/dP is −69.3 meV per GPa.", "The least direct gap changes by −58 meV when squeezed and by +53 meV when stretched, so its dE/d ln V is 5.54 eV and its dE/dP is −143.2 meV per GPa.", "Spin–orbit coupling more than halves the gap in r²SCAN+rVV10, so these values, which leave it out, may be far off.", "The remaining notes are on the crystal's structure and ground state.", "In r²SCAN+rVV10, a gap as narrow as this crystal's is often half the real one, or less."]}, "run_times": {"this_property": ["r²SCAN+rVV10 relaxation in a fixed cell, 5 runs (11 atoms, 169 k-points): from 20 s (3 steps) to 55 s (5 steps) on 16 vCPUs, summing to 2.9 min.", "r²SCAN+rVV10 single point with band energies, 3 runs (11 atoms, 100 k-points, bands at 50 k-points): 7 to 31 s each on 16 vCPUs, summing to 46 s.", "Together these used 59 vCPU-minutes."]}}